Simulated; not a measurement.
{"material": "amorphous Ge₅₀Si₂₀Se₃₀", "nominal_atomic_percent": {"Ge": 50.0, "Se": 30.0, "Si": 20.0}, "how_its_cells_were_made": "A learned potential (a NEP) cooled 6 melts of about 100 atoms (starting temperature 1200 K) at 0.7 K/ps, under 0.3 GPa, and another, PET-MAD, annealed them. VASP, in r²SCAN+rVV10 without spin, then relaxed each glass's atoms and volume at 0 K. The melts were cooled under a load, which was chosen to bring six trial glasses near their measured densities. So fast a quench leaves more disorder than a real glass has, and the composition may really crystallise or unmix.", "cell": "Number 2 of 6. One cell's values scatter about the glass's.", "atoms_in_the_cell": {"Ge": 50, "Se": 30, "Si": 20}, "structure": {"method": "A learned potential's quench, last relaxed in r²SCAN+rVV10 by our DFT code.", "cubic_cell_side_angstrom": 13.514, "positions_angstrom": {"Ge": [[2.79, 12.94, 0.21], [3.33, 12.88, 3.87], [10.14, 5.98, 0.16], [10.39, 11.63, 5.88], [5.87, 5.9, 4.62], [6.02, 9.61, 5.74], [10.24, 6.26, 4.31], [5.91, 3.32, 1.29], [7.95, 8.76, 6.98], [6.46, 10.83, 12.6], [3.73, 9.93, 6.81], [8.5, 12.11, 12.07], [3.74, 10.09, 9.32], [8.89, 11.91, 3.85], [10.93, 8.56, 4.07], [13.34, 9.05, 4.01], [3.67, 4.91, 4.2], [9.75, 11.2, 10.06], [8.53, 0.59, 2.6], [7.86, 6.51, 12.5], [6.69, 8.51, 0.0], [9.26, 5.54, 6.48], [5.2, 12.48, 0.62], [7.23, 4.6, 2.92], [1.44, 12.88, 2.35], [10.09, 12.65, 8.09], [11.72, 2.23, 13.47], [6.41, 13.34, 6.15], [6.6, 11.57, 4.53], [10.63, 12.1, 13.35], [6.73, 0.94, 0.89], [3.93, 1.67, 4.47], [2.03, 11.31, 12.04], [6.07, 12.9, 9.4], [1.28, 5.19, 0.7], [4.91, 11.41, 2.78], [7.47, 0.86, 12.05], [8.01, 7.1, 10.06], [8.37, 3.11, 11.7], [8.83, 6.29, 2.29], [8.05, 9.47, 9.35], [9.82, 5.86, 8.92], [10.36, 9.23, 6.32], [7.93, 0.12, 8.03], [1.66, 8.42, 2.51], [9.42, 3.16, 5.92], [5.99, 10.58, 10.19], [4.05, 9.09, 2.5], [7.58, 8.42, 2.33], [7.95, 2.57, 4.07]], "Se": [[12.51, 4.62, 7.43], [1.72, 6.03, 3.11], [10.85, 0.86, 11.48], [11.45, 2.58, 4.78], [2.17, 11.71, 5.71], [13.23, 10.37, 8.69], [4.51, 13.05, 7.57], [12.35, 4.75, 1.82], [0.32, 1.49, 2.41], [13.1, 11.61, 12.21], [6.34, 4.42, 12.33], [0.26, 2.52, 10.2], [10.75, 0.4, 1.58], [10.84, 9.93, 0.92], [2.74, 8.18, 10.36], [2.68, 7.8, 6.38], [11.81, 0.77, 7.96], [2.58, 12.1, 9.89], [0.84, 8.51, 0.28], [0.06, 6.03, 10.59], [5.32, 0.96, 10.99], [3.98, 5.86, 0.38], [1.88, 2.02, 5.68], [2.53, 1.67, 12.95], [9.52, 3.52, 0.27], [6.23, 3.28, 7.4], [6.02, 6.41, 8.81], [11.29, 8.3, 11.34], [12.36, 12.75, 4.98], [2.71, 4.63, 8.22]], "Si": [[0.37, 11.37, 4.07], [9.62, 3.56, 9.63], [12.01, 4.7, 4.04], [3.83, 3.12, 2.57], [12.3, 8.52, 7.69], [2.17, 4.26, 6.0], [7.1, 6.43, 6.76], [11.95, 10.39, 10.61], [0.18, 5.47, 5.54], [8.34, 2.43, 7.94], [4.38, 8.09, 0.34], [11.84, 7.03, 9.47], [0.39, 7.83, 6.02], [0.58, 4.45, 9.03], [6.07, 2.02, 5.46], [5.75, 8.15, 3.87], [1.89, 2.81, 1.33], [2.73, 9.06, 12.49], [11.54, 2.12, 9.76], [9.47, 9.86, 2.69]]}}, "density": {"method": "The volume that VASP's r²SCAN+rVV10 gave after the learned potential's quench.", "known_error": "It was about 4% under the measured density in 32 chalcogenide glasses and films.", "g_per_cm3": 4.42}, "thermal_conductivity": {"method": "Calculated by the harmonic theory of Allen and Feldman, in r²SCAN+rVV10 without spin, by our plane-wave PAW DFT code. That relaxed the cell's atoms again at its volume, to 0.003 eV/Å, and found its force constants by perturbation theory, at 300 eV and Γ. They were interpolated to 4×4×4 wavevectors. The long-ranged forces of the Born charges are left out in this cell, where the filled and empty levels at that k-point, which may be a defect's, lie within 0.5 eV, and the levels there are smeared by 0.05 eV. A mode's diffusivity sums its couplings to the others by the heat flux, and we gave that sum's delta function a Gaussian's standard deviation of 0.58 meV, which is four spacings of the lower half of the modes. The modes have Bose–Einstein statistics, and the structure is frozen at every temperature. Anharmonicity, the long free paths of sound waves, any electrons' heat and a film's interfaces are left out.", "known_error": "It usually reads low, and it failed its check on changes. For about 35 chalcogenide glasses and films at room temperature, it gave a median of about 0.75 of the measured value, and 0.6 to 1.15 for eight in ten. Most bulk selenides read about 0.7, as did Ge₂Sb₂Te₅, the best-measured film, while one laboratory's films and two Te-rich glasses mostly read high. It followed the changes among bulk Ge–Ga–Se glasses, but among like tellurides it did worse than assuming none. Other temperatures are unchecked, and many such glasses soften or crystallise below 600 K.", "at_300_k_w_per_m_k": 0.257, "along_x_y_and_z_at_300_k_w_per_m_k": [0.246, 0.277, 0.249], "by_temperature_w_per_m_k": {"100 K": 0.215, "150 K": 0.239, "200 K": 0.249, "250 K": 0.254, "300 K": 0.257, "400 K": 0.261, "500 K": 0.262, "600 K": 0.263}}, "run_times": ["r²SCAN+rVV10 relaxation, perturbation theory and Allen–Feldman sums in our DFT code (100 atoms): 644 s on 16 vCPUs (AMD EPYC)."]}